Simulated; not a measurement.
{"formula": "SrAg2Sn2", "space_group": "I4/mmm", "property": "phonon-limited electrical resistivity", "method": {"name": "An attempt at harmonic phonons and their coupling to the electrons by linear response in r²SCAN, without spin–orbit coupling", "program": "dft", "known_error": "In our tests, several metals that have been made had an imaginary phonon in PBEsol, and of the 48 that didn't, three had one in r²SCAN."}, "values": {"resistivity_300K_microohm_cm": null}, "structure": {"cell": {"a": 4.697, "c": 11.631}, "sites": [["Sr", "2a", 0, 0, 0], ["Ag", "4d", 0, 0.5, 0.25], ["Sn", "4e", 0, 0, 0.3787]], "relaxed_in": "r²SCAN", "starting_structure": "a measured one from the Crystallography Open Database"}, "ground_state": {"method": "r²SCAN", "program": "dft", "energy_above_hull_meV_per_atom": 0, "magnetic_order": "none"}, "notes_on_the_results": {"notes": ["No value is given. Its phonons are real at the calculated wavevectors but come out imaginary between them, as they do in a crystal that is nearly unstable, or on a mesh that is too coarse. One such is 1.3i meV, which may be a real instability or the interpolation's fault. There were 3 runs, in which the phonons' mesh, the k-points and the Fermi surface's mesh stood for supercells of the following widths. At 12, 35 and 115 Å, some phonons came out imaginary between the calculated wavevectors. At 13, 40 and 133 Å, the same happened. At 18, 35 and 141 Å, the same happened. No larger mesh was tried, by our limits on a calculation's memory and time."]}, "run_times": {"this_property": ["r²SCAN single point, 2 runs (5 atoms): 5 s (75 k-points) and 13 s (864 k-points) on 4 vCPUs (AMD EPYC).", "r²SCAN relaxation (5 atoms, 288 k-points, 2 steps): 8 s on 4 vCPUs (AMD EPYC).", "r²SCAN DFPT electron–phonon coupling with its ground state, Boltzmann resistivity and Eliashberg equations, completed despite an imaginary phonon (5 atoms, 243 k-points, 9-point q-mesh, 9,000-point fine k- and q-mesh): 41 min on 16 vCPUs (AMD EPYC).", "r²SCAN DFPT electron–phonon coupling with its ground state, Boltzmann resistivity and Eliashberg equations, completed despite an imaginary phonon, 2 runs (5 atoms): 15 min (256 k-points, 32-point q-mesh, 16,384-point fine k- and q-mesh) and 31 min (432 k-points, 16-point q-mesh, 16,000-point fine k- and q-mesh) on 60 vCPUs (Intel Xeon).", "Together these used 57 vCPU-hours."]}}